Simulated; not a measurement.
{"material": "Pd(001) on MgO(001) (rock salt structure)", "family": "metal films on oxides and halides", "design": {"metal": "Pd(001)", "substrate": "MgO(001)"}, "interface": "Pd(001) on MgO(001) (rock salt structure)", "metal_structure": "fcc", "model": "A clean film on a clean face, at 0 K. It is strained to a common cell with at least six of its atoms to a layer, and never to a smaller one or a multiple of that, even where the two lattices match, so it usually meets the face at many different sites. The work of adhesion is the work to part them, or twice the metal's surface energy if that is less. The contact angle follows from it by the Young–Dupré equation.", "method": "r²SCAN+rVV10 with PAW at 450 eV, in the DFT code. The learned potential PET-MAD searched for the face's reconstruction and the film's placing, and DFT relaxed the lowest that it found, with the ceramic's lower half held and the film's outer layers rigid. There is no dipole correction. Each material's crystal and surface energy, and an insulator's band edges, were calculated once beforehand, and aren't among this design's timed runs.", "check_against_measurements": {"summary": "The work of adhesion was compared with published wetting, mostly read at second hand (Harding 1970, Ogino 1973, Li 1992, Gladkikh 2015, and others). Nearly all is of liquid drops, whose works were divided by 0.78, the median ratio of the liquids' measured tensions to the calculated surface energies. On 46 pairs, changes were 0.73 J/m² off, against 0.84 for predicting none, but changes of substrate alone were no better than predicting none, and Fe, Co and Ni on silica came out about 1 J/m² too low. So the least change is supported only for a change of metal. A single contact angle, fitted to all pairs, does better, at 0.60. Pairs that reacted in the laboratory were left out, though some are allowed here, such as Ti on MgO. The angle was not scored, and the height and the barrier are unchecked. Three pairs that were found later, on Y₂O₃ and BaTiO₃, were missed by 0.4 to 0.6 J/m², and leave those figures nearly as they are. Only 16 of the listed crystals were compared, so the rest are unchecked, as are films of Sb, Bi and compounds.", "properties": {"work of adhesion": {"bar": "missed, with an error in a change of 0.73 J/m² where at most 0.45 was allowed, and 73% of signs right where 80% were needed", "least_change_taken_as_resolved": "0.8 J/m²"}}, "failed": {"a work of adhesion's change between two substrates": "an error in a change of 0.68 J/m², against a bar of 0.45 and 0.60 for predicting no change"}}, "work_of_adhesion_J_per_m2": 1.07, "work_to_part_J_per_m2": 1.07, "work_to_part_before_sides_relax_J_per_m2": 1.17, "work_to_part_by_PET_MAD_J_per_m2": 0.7, "given_back_as_sides_relax_J_per_m2": {"film": 0.07, "ceramic": 0.03}, "contact_angle_degrees": 119, "metal_surface_energy_J_per_m2": 2.1, "ceramic_surface_energy_mean_of_both_faces_J_per_m2": 1.26, "first_layer_above_highest_ceramic_atom_angstrom": 2.47, "first_layer_to_nearest_ceramic_atom": {"Pd–O": {"least_angstrom": 2.39, "mean_angstrom": 2.79, "film_atoms": 9, "film_atoms_near_the_least": 4, "near_means_within_angstrom": 0.35}, "Pd–Mg": {"least_angstrom": 2.68, "mean_angstrom": 2.78, "film_atoms": 9, "film_atoms_near_the_least": 9, "near_means_within_angstrom": 0.35}}, "in_the_top_angstrom_of_a_cell_of_the_bare_face": "1 O and 1 Mg", "area_angstrom2": 70.4, "film_principal_strains": [0.0164, 0.0164], "angle_as_laid_between_film_shortest_in_plane_bond_and_face_shortest_repeat_degrees": 45.0, "k_mesh": [3, 3, 1], "electron_barrier_with_HSE06_edges_eV": 3.96, "ceramic_HSE06_gap_on_its_mesh_eV": 6.61, "barrier_range_over_the_middle_atoms_eV": 0.23, "barrier_definition": "The bulk's HSE06 conduction edge, lined up on the electrostatic potential at the slab's middle atoms, less the slab's r²SCAN+rVV10 Fermi level. The range is the span of those atoms' line-ups. That span is between single sites of a thin, relaxed slab, and isn't the mean's error. In 173 test designs the innermost atoms alone moved the mean by at most about 0.25 eV.", "bulk_HSE06_and_r2SCAN_edges_seconds_on_16_CPUs": 3, "structure_relaxed_by_PET_MAD": {"cell_angstrom": [[5.933, 5.933, 0.0], [-5.933, 5.933, 0.0], [0.0, 0.0, 25.682]], "elements": ["O", "O", "O", "O", "O", "O", "O", "O", "Mg", "Mg", "Mg", "Mg", "Mg", "Mg", "Mg", "Mg", "O", "O", "O", "O", "O", "O", "O", "O", "Mg", "Mg", "Mg", "Mg", "Mg", "Mg", "Mg", "Mg", "O", "O", "O", "O", "O", "O", "O", "O", "Mg", "Mg", "Mg", "Mg", "Mg", "Mg", "Mg", "Mg", "O", "O", "O", "O", "O", "O", "O", "O", "Mg", "Mg", "Mg", "Mg", "Mg", "Mg", "Mg", "Mg", "Pd", "Pd", "Pd", "Pd", "Pd", "Pd", "Pd", "Pd", "Pd", "Pd", "Pd", "Pd", "Pd", "Pd", "Pd", "Pd", "Pd", "Pd", "Pd", "Pd", "Pd", "Pd", "Pd", "Pd", "Pd", "Pd", "Pd", "Pd", "Pd", "Pd", "Pd", "Pd", "Pd", "Pd", "Pd", "Pd"], "positions_angstrom": [[-1.483, 4.45, 5.5], [-1.483, 7.416, 5.5], [1.483, 1.483, 5.5], [1.483, 4.45, 5.5], [1.483, 7.416, 5.5], [-4.45, 4.45, 5.5], [4.45, 4.45, 5.5], [-1.483, 1.483, 5.5], [-2.966, 2.966, 5.54], [-2.966, 5.933, 5.54], [0.0, -0.0, 5.54], [-0.0, 2.966, 5.54], [0.0, 5.933, 5.54], [-0.0, 8.899, 5.54], [2.966, 2.966, 5.54], [2.966, 5.933, 5.54], [-2.966, 2.966, 7.622], [-2.966, 5.933, 7.622], [0.0, 0.0, 7.622], [0.0, 2.966, 7.622], [-0.0, 5.933, 7.622], [-0.0, 8.899, 7.622], [2.966, 2.966, 7.622], [2.966, 5.933, 7.622], [-1.483, 4.45, 7.622], [-1.483, 7.416, 7.622], [1.483, 1.483, 7.622], [1.483, 4.45, 7.622], [1.483, 7.416, 7.622], [-4.45, 4.45, 7.622], [4.45, 4.45, 7.622], [-1.483, 1.483, 7.622], [-1.483, 4.452, 9.717], [-1.5, 7.417, 9.725], [1.488, 1.485, 9.75], [1.486, 4.434, 9.722], [1.483, 7.416, 9.696], [-4.448, 4.465, 9.719], [4.448, 4.446, 9.718], [-1.468, 1.484, 9.716], [-2.97, 2.961, 9.731], [-2.965, 5.93, 9.735], [-0.002, -0.001, 9.737], [-0.003, 2.967, 9.736], [0.006, 5.938, 9.731], [0.007, 8.896, 9.731], [2.968, 2.969, 9.734], [2.963, 5.94, 9.731], [-2.964, 2.967, 11.787], [-2.96, 5.928, 11.881], [-0.003, -0.004, 11.852], [-0.002, 2.97, 11.862], [0.004, 5.934, 11.79], [0.003, 8.899, 11.793], [2.972, 2.97, 11.888], [2.968, 5.934, 11.791], [-1.479, 4.448, 11.843], [-1.462, 7.415, 11.855], [1.476, 1.481, 11.885], [1.482, 4.468, 11.856], [1.486, 7.416, 11.879], [-4.451, 4.433, 11.858], [4.455, 4.453, 11.842], [-1.496, 1.482, 11.862], [3.264, 11.354, 14.276], [5.324, 9.288, 14.308], [1.33, 13.291, 14.581], [1.311, 9.312, 14.454], [3.282, 7.349, 14.444], [-0.609, 11.354, 14.337], [5.287, 13.285, 14.498], [7.244, 11.326, 14.475], [3.273, 15.236, 14.266], [3.319, 13.289, 16.354], [5.244, 11.275, 16.306], [7.264, 9.353, 16.352], [1.334, 11.284, 16.352], [3.324, 9.355, 16.277], [5.254, 7.357, 16.356], [-0.684, 9.36, 16.303], [1.329, 7.356, 16.385], [3.324, 5.348, 16.29], [3.3, 11.308, 18.236], [5.278, 9.33, 18.236], [1.322, 13.286, 18.236], [1.322, 9.33, 18.236], [3.3, 7.353, 18.236], [-0.655, 11.308, 18.236], [5.278, 13.286, 18.236], [7.255, 11.308, 18.236], [3.3, 15.263, 18.236], [3.3, 13.286, 20.182], [5.278, 11.308, 20.182], [7.255, 9.33, 20.182], [1.322, 11.308, 20.182], [3.3, 9.33, 20.182], [5.278, 7.353, 20.182], [-0.655, 9.33, 20.182], [1.322, 7.353, 20.182], [3.3, 5.375, 20.182]]}, "structure_relaxed_by_DFT": {"cell_angstrom": [[5.933, 5.933, 0.0], [-5.933, 5.933, 0.0], [0.0, 0.0, 25.682]], "elements": ["O", "O", "O", "O", "O", "O", "O", "O", "Mg", "Mg", "Mg", "Mg", "Mg", "Mg", "Mg", "Mg", "O", "O", "O", "O", "O", "O", "O", "O", "Mg", "Mg", "Mg", "Mg", "Mg", "Mg", "Mg", "Mg", "O", "O", "O", "O", "O", "O", "O", "O", "Mg", "Mg", "Mg", "Mg", "Mg", "Mg", "Mg", "Mg", "O", "O", "O", "O", "O", "O", "O", "O", "Mg", "Mg", "Mg", "Mg", "Mg", "Mg", "Mg", "Mg", "Pd", "Pd", "Pd", "Pd", "Pd", "Pd", "Pd", "Pd", "Pd", "Pd", "Pd", "Pd", "Pd", "Pd", "Pd", "Pd", "Pd", "Pd", "Pd", "Pd", "Pd", "Pd", "Pd", "Pd", "Pd", "Pd", "Pd", "Pd", "Pd", "Pd", "Pd", "Pd", "Pd", "Pd", "Pd", "Pd"], "positions_angstrom": [[-1.483, 4.45, 5.5], [-1.483, 7.416, 5.5], [1.483, 1.483, 5.5], [1.483, 4.45, 5.5], [1.483, 7.416, 5.5], [-4.45, 4.45, 5.5], [4.45, 4.45, 5.5], [-1.483, 1.483, 5.5], [-2.966, 2.966, 5.54], [-2.966, 5.933, 5.54], [0.0, -0.0, 5.54], [0.0, 2.966, 5.54], [0.0, 5.933, 5.54], [0.0, 8.899, 5.54], [2.966, 2.966, 5.54], [2.966, 5.933, 5.54], [-2.966, 2.966, 7.622], [-2.966, 5.933, 7.622], [0.0, 0.0, 7.622], [0.0, 2.966, 7.622], [0.0, 5.933, 7.622], [0.0, 8.899, 7.622], [2.966, 2.966, 7.622], [2.966, 5.933, 7.622], [-1.483, 4.45, 7.622], [-1.483, 7.416, 7.622], [1.483, 1.483, 7.622], [1.483, 4.45, 7.622], [1.483, 7.416, 7.622], [-4.45, 4.45, 7.622], [4.45, 4.45, 7.622], [-1.483, 1.483, 7.622], [-1.484, 4.452, 9.722], [-1.501, 7.416, 9.73], [1.484, 1.484, 9.756], [1.482, 4.432, 9.728], [1.48, 7.415, 9.703], [-4.451, 4.465, 9.725], [4.446, 4.446, 9.723], [-1.469, 1.483, 9.722], [-2.972, 2.961, 9.716], [-2.967, 5.93, 9.717], [-0.004, -0.002, 9.72], [-0.005, 2.967, 9.719], [0.004, 5.936, 9.717], [0.004, 8.895, 9.717], [2.966, 2.968, 9.716], [2.962, 5.938, 9.717], [-2.972, 2.962, 11.78], [-2.965, 5.924, 11.874], [-0.011, -0.008, 11.86], [-0.012, 2.971, 11.867], [0.002, 5.935, 11.793], [0.003, 8.896, 11.792], [2.968, 2.971, 11.876], [2.962, 5.937, 11.786], [-1.485, 4.449, 11.816], [-1.467, 7.415, 11.833], [1.476, 1.48, 11.858], [1.479, 4.465, 11.832], [1.481, 7.415, 11.838], [-4.454, 4.434, 11.831], [4.448, 4.449, 11.816], [-1.5, 1.481, 11.832], [3.268, 11.356, 14.221], [5.334, 9.284, 14.247], [1.339, 13.294, 14.531], [1.317, 9.31, 14.387], [3.286, 7.347, 14.375], [-0.592, 11.364, 14.269], [5.295, 13.284, 14.436], [7.249, 11.327, 14.413], [3.275, 15.233, 14.21], [3.332, 13.293, 16.267], [5.247, 11.273, 16.224], [7.272, 9.362, 16.266], [1.342, 11.279, 16.266], [3.33, 9.356, 16.195], [5.253, 7.36, 16.27], [-0.68, 9.367, 16.218], [1.338, 7.358, 16.296], [3.334, 5.35, 16.206], [3.307, 11.31, 18.12], [5.284, 9.332, 18.12], [1.329, 13.288, 18.12], [1.329, 9.332, 18.12], [3.307, 7.355, 18.12], [-0.648, 11.31, 18.12], [5.284, 13.288, 18.12], [7.262, 11.31, 18.12], [3.307, 15.266, 18.12], [3.307, 13.288, 20.066], [5.284, 11.31, 20.066], [7.262, 9.332, 20.066], [1.329, 11.31, 20.066], [3.307, 9.332, 20.066], [5.284, 7.355, 20.066], [-0.648, 9.332, 20.066], [1.329, 7.355, 20.066], [3.307, 5.377, 20.066]]}, "run_times": ["search of a film's placings with PET-MAD (100 atoms): 38 s on 16 vCPUs (AMD EPYC).", "r²SCAN+rVV10 relaxation of a slab, 5 runs (36 to 100 atoms): 45 to 165 s each on 16 vCPUs (AMD EPYC, Intel Xeon).", "r²SCAN+rVV10 levels of a slab (100 atoms): 45 s on 16 vCPUs (AMD EPYC)."]}